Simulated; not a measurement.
{"formula": "Fe8Sn", "space_group": "I4/mmm", "property": "electric field gradients and quadrupole couplings", "method": {"name": "r²SCAN", "program": "dft", "known_error": "In our tests on 74 crystals, none a known magnet or with a U, 83 quadrupole couplings lay typically 10% from the measured ones, but small ones can be far off, and in four salts with nearly degenerate d orbitals Fe's Mössbauer splittings were mostly 1.6 to 3 times too large."}, "notes": ["The gradients are for atoms at rest. Vzz is the tensor's principal value of largest size. A site's number counts its element's sites in the structure's order.", "Spin–orbit coupling is left out, which can move the gradients at and beside Sn. In our tests it moved some heavy elements' by next to nothing, and Bi's in Bi₂Se₃ by over half.", "The gradients are those of the magnetic state, whose order, uneven filling of the orbitals or slight distortion can give a site a gradient or an asymmetry that the structure's symmetry forbids. Where it makes a site's atoms differ, the largest is given.", "The remaining notes are on the crystal's structure and ground state.", "r²SCAN puts the magnetic metals Cr, Fe and Co too low in energy beside many of their compounds, so one that has been made can seem unstable, most of all where that element is among its competing phases. r²SCAN puts grey tin, the reference for Sn, about 0.1 eV per atom too far below white tin, the metal (against the real difference in Mehl et al., arXiv:2010.07168). So a metal's formation energy can be about 0.1 eV too high for each Sn atom, as our fit to measured intermetallics also finds, with a wide scatter. That changes its energy above the hull only where elemental Sn is a competing phase.", "r²SCAN can give a metal moments that are too large, or that the real one lacks, and can choose the wrong order."], "caution": "Some of these results are doubtful; see the notes after them.", "values": {"sites": {"Fe1": {"Vzz_1e21_V_per_m2": -2.13, "asymmetry": 0.24, "Vzz_axis": "at right angles to c"}, "Fe2": {"Vzz_1e21_V_per_m2": 0.91, "asymmetry": 0.31, "Vzz_axis": "at right angles to c (along its bonds to Fe and Sn)"}, "Sn": {"Vzz_1e21_V_per_m2": null}}}, "structure": {"cell": {"a": 7.545, "c": 4.09}, "sites": [["Fe", "8h", 0.3298, 0.3298, 0], ["Fe", "8i", 0.3426, 0, 0], ["Sn", "2a", 0, 0, 0]], "relaxed_in": "r²SCAN", "starting_structure": "a calculated one from the Alexandria database"}, "ground_state": {"method": "r²SCAN", "program": "dft", "energy_above_hull_meV_per_atom": 125, "magnetic_order": "ferromagnetic"}, "notes_on_the_results": {"notes": ["In 10²¹ V/m², Vzz comes out as −0.09 (asymmetry 0.00) at Sn. That isn't given as a value, since it changes much with the k-points.", "By Löwdin's projections, Fe1's d orbitals hold 6.78 electrons, and dxy + dx²−y² − (dxz + dyz)/2 − dz² is −0.05, with z along the axis of Vzz; Fe2's d orbitals hold 6.75 electrons, and dxy + dx²−y² − (dxz + dyz)/2 − dz² is −0.04, with z along the axis of Vzz. These counts move charge from anions to cations, so they compare only between sites with like neighbours, and to about 0.03 electron. A positive imbalance makes Vzz more positive, but uneven p orbitals, which aren't counted, often outweigh it."]}, "run_times": {"this_property": ["r²SCAN single point with electric field gradients, 2 runs (9 atoms, spin-polarised): 51 s (2,048 k-points) and 92 s (4,000 k-points) on 16 vCPUs (AMD EPYC).", "r²SCAN single point (9 atoms, 768 k-points, spin-polarised): 96 s on 4 vCPUs (AMD EPYC).", "Together these used 45 vCPU-minutes."]}}